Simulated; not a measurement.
{"material": "amorphous Si₈₀B₂₀ oxynitride with 50% N", "nominal_atomic_percent": {"B": 7.94, "N": 30.16, "O": 30.16, "Si": 31.75}, "how_its_cells_were_made": "The learned potential PET-MAD-S 1.6 cooled 6 melts of about 99 atoms (starting temperature 3900 to 4400 K) at 110 to 120 K/ps, with its pressure corrected to DFT's, to 45% of their starting temperature, and then to 300 K in a few ps. VASP, in r²SCAN+rVV10 without spin, then relaxed each glass's atoms and volume at 0 K. Springs kept the hot anions from pairing. So fast a quench leaves more disorder than a real glass has, and the composition may really crystallise or unmix.", "caution": "Some of these results are doubtful; see the notes after them.", "cell": "Number 1 of 6. One cell's values scatter about the glass's.", "atoms_in_the_cell": {"B": 8, "N": 30, "O": 31, "Si": 32}, "structure": {"method": "A learned potential's quench, last relaxed in r²SCAN+rVV10 by our DFT code.", "cubic_cell_side_angstrom": 10.909, "positions_angstrom": {"B": [[10.59, 1.01, 3.75], [8.74, 3.91, 6.68], [6.85, 8.72, 6.86], [4.84, 1.79, 8.45], [4.78, 8.41, 6.72], [2.78, 7.62, 4.73], [7.43, 5.86, 5.94], [4.76, 2.04, 1.25]], "N": [[9.77, 6.94, 2.84], [5.19, 2.99, 0.34], [0.94, 1.99, 6.81], [1.52, 5.79, 2.38], [3.41, 6.41, 4.5], [10.02, 4.28, 2.73], [3.54, 2.33, 8.09], [5.87, 8.88, 7.99], [5.11, 0.46, 9.04], [9.6, 8.44, 0.33], [4.55, 7.69, 10.17], [4.03, 9.77, 6.64], [5.83, 2.75, 7.96], [8.05, 5.09, 7.21], [0.27, 4.2, 0.25], [8.83, 2.7, 0.74], [4.22, 1.63, 2.37], [7.01, 9.57, 10.31], [6.71, 6.63, 9.36], [9.5, 0.73, 2.83], [9.36, 0.47, 5.94], [2.25, 8.79, 4.77], [9.42, 9.11, 4.31], [6.01, 8.43, 5.8], [4.08, 4.51, 2.6], [7.21, 10.53, 4.37], [8.94, 2.75, 7.52], [6.13, 5.67, 5.64], [7.46, 3.84, 9.71], [0.17, 2.23, 4.27]], "O": [[1.49, 2.33, 9.69], [9.02, 3.78, 5.35], [8.89, 5.58, 0.63], [0.21, 6.74, 0.28], [8.07, 9.32, 6.84], [2.72, 0.62, 5.12], [4.64, 9.71, 3.98], [6.88, 3.92, 1.79], [1.92, 8.56, 0.27], [0.24, 5.08, 4.73], [2.57, 2.96, 4.26], [8.46, 6.58, 5.28], [2.25, 3.1, 1.42], [3.66, 7.26, 1.9], [2.58, 6.03, 10.8], [0.33, 8.95, 9.19], [6.76, 1.18, 0.42], [0.31, 1.5, 0.98], [4.52, 4.95, 8.98], [7.91, 9.71, 1.94], [4.13, 7.18, 6.86], [5.4, 5.65, 0.56], [1.94, 0.05, 8.42], [7.09, 7.99, 3.49], [10.35, 0.48, 8.39], [6.42, 0.38, 6.73], [3.86, 4.56, 6.5], [9.25, 0.09, 0.13], [0.29, 9.53, 6.68], [0.4, 10.84, 4.29], [7.68, 1.09, 9.03]], "Si": [[1.97, 1.7, 8.26], [8.53, 10.3, 3.31], [10.39, 10.03, 5.36], [6.59, 0.33, 9.96], [9.63, 4.14, 1.09], [8.62, 7.6, 4.03], [4.44, 3.8, 7.79], [5.33, 4.33, 1.45], [8.41, 9.66, 0.42], [3.37, 10.02, 5.07], [0.37, 8.36, 10.67], [3.24, 2.95, 2.77], [9.6, 6.94, 1.15], [7.49, 2.59, 8.46], [4.53, 5.92, 5.84], [10.1, 1.51, 7.12], [1.29, 5.48, 0.7], [5.15, 6.06, 9.95], [10.26, 3.71, 4.31], [5.24, 10.48, 7.57], [3.22, 7.52, 0.35], [7.09, 2.9, 0.44], [0.03, 5.68, 3.24], [6.14, 9.15, 4.27], [0.53, 10.19, 8.15], [7.55, 5.27, 8.82], [7.76, 10.74, 5.98], [1.66, 1.88, 5.15], [9.63, 1.27, 1.18], [3.21, 5.97, 2.86], [6.09, 8.29, 9.57], [1.14, 2.7, 0.31]]}}, "density": {"method": "The volume that VASP's r²SCAN+rVV10 gave after the learned potential's quench.", "known_error": "It was 4% from the measured density (root mean square) in 45 oxide glasses and dense films.", "g_per_cm3": 2.43}, "thermal_conductivity": {"method": "Calculated by the harmonic theory of Allen and Feldman, in r²SCAN+rVV10 without spin, by our plane-wave PAW DFT code. That relaxed the cell's atoms again at its volume, to 0.003 eV/Å, and found its force constants by perturbation theory, at 500 eV and Γ. They were interpolated to 4×4×4 wavevectors, with the long-ranged forces of the Born charges. A mode's diffusivity sums its couplings to the others by the heat flux, and we gave that sum's delta function a Gaussian's standard deviation of 1.8 meV, which is four spacings of the lower half of the modes. The modes have Bose–Einstein statistics, and the structure is frozen at every temperature. Anharmonicity, the long free paths of sound waves, any electrons' heat and a film's interfaces are left out.", "known_error": "It usually reads low, and it failed its check on films. For about 55 bulk oxide glasses at room temperature, it gave a median 0.8 of the measured value, and 0.65 to 1.1 for eight in ten. About a quarter of those were measured as diffusivities, which we multiplied by our own heat capacities. For 19 oxide and nitride films the median was 0.8 too, but that range was 0.5 to 1.6, and it predicted the changes between one laboratory's films no better than assuming none. In–Zn and In–Ga–Zn oxides read 0.45 to 0.75, and no oxide of Hf or Zr could be checked. Other temperatures are nearly unchecked, and the cold values can be much lower still, as Si₃N₄'s was at 100 K.", "cautions": ["Some of these results are doubtful; see the notes after them."], "at_300_k_w_per_m_k": 0.898, "along_x_y_and_z_at_300_k_w_per_m_k": [0.871, 0.971, 0.853], "by_temperature_w_per_m_k": {"100 K": 0.361, "150 K": 0.552, "200 K": 0.699, "250 K": 0.812, "300 K": 0.898, "400 K": 1.02, "500 K": 1.09, "600 K": 1.14}, "notes_on_the_results": {"cautions": ["In this cell, halving or doubling the Gaussian changes the value at 100 K by 11%."]}}, "dielectric_response": {"method": "Perturbation theory in r²SCAN+rVV10 by our DFT code, on a shifted 2×2×2 mesh, with the ions' part from the harmonic modes at Γ. One soft mode can dominate that part in a cell.", "known_error": "These weren't themselves checked against measurements. In 356 oxide cells both constants were a median 2% above those of a method in VASP, whose static constant erred by about 25% against measured oxides. That one was 1.6 to 1.8 times too high for five of nine films with much La or Zr, and only 0.4 to 0.6 of the four highest measured constants, those of Nb₂O₅, SrTa₂O₆, LaLuO₃ and a bismuth borate.", "electronic_dielectric_constant": 2.88, "static_dielectric_constant": 5.35, "mean_born_charges_e": {"B": 1.81, "N": -2.05, "O": -1.76, "Si": 3.18}}, "notes_on_the_results": {"caution": ["In this cell, as last relaxed in r²SCAN+rVV10 by our DFT code, boron has only two neighbours within 2 Å at 2 of 8 sites. The learned potential's fast quench often leaves such atoms, which a real glass needn't have. In r²SCAN+rVV10, cells with them typically have a harmonic mode at 1,800 to 2,100 cm⁻¹, which cells without them lack."]}, "run_times": ["r²SCAN+rVV10 relaxation, perturbation theory with a field and Allen–Feldman sums in our DFT code (101 atoms): 319 s on 16 vCPUs (AMD EPYC)."]}